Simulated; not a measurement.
{"formula": "Rb2SnO2", "space_group": "P2_12_12_1", "property": "phonon spectrum", "method": {"name": "harmonic phonons by finite displacements in r²SCAN", "program": "The DFT code for the forces and phonopy 4.13 for the interpolation, with our own scripts for the force constants and sums", "known_error": "In our tests of r²SCAN on insulators without moments, the highest optical frequency at Γ, without any longitudinal shift, was typically 1.3% from the measured one (91 crystals) and the entropy at 298 K 1.2% (62), with nine in ten within about 6 and 4%, but one soft polar mode was 30% too low."}, "notes": ["The force constants are from frozen waves at 8 distinct wavevectors, on a superlattice that is at least 11 Å across.", "The LO–TO splitting is from Born charges and ε∞ found by perturbation theory with r²SCAN.", "The optical frequencies at Γ are without the shift of the longitudinal modes.", "The sums over the modes are given whether or not the crystal survives to each temperature, and leave out anharmonicity and thermal expansion.", "An instability between the calculated wavevectors could be missed, as could a weak one to a uniform strain.", "The Debye temperature is that of a Debye spectrum with the same mean frequency, and can lie far from the usual one, which rests on the sound waves.", "The dispersion's lines are in the reciprocal axes of the conventional cell, and run from Γ up to the wave that doubles the primitive cell. A point with * is interpolated, which is least sure for the lowest branches, and can make a real mode imaginary. At ζ = 0 the longitudinal modes have their shift for that direction.", "Wavevectors q are in the reciprocal axes of the conventional cell.", "The values leave out spin–orbit coupling.", "The remaining notes are on the crystal's structure and ground state.", "The gap in r²SCAN is typically 20 to 30% too narrow, by our tests."], "structure": {"cell": {"a": 5.776, "b": 7.503, "c": 11.277}, "sites": [["Rb", "4a", -0.0092, 0.107, 0.417], ["Rb", "4a", -0.0055, 0.6443, 0.7615], ["Sn", "4a", -0.0056, 0.6105, 0.4421], ["O", "4a", -0.0171, 0.4169, 0.564], ["O", "4a", 0.1527, 0.8028, 0.5475]], "relaxed_in": "r²SCAN", "starting_structure": "a measured one from the Crystallography Open Database"}, "values": {"has_imaginary_modes": false, "highest_frequency_cm-1": 624, "optical_frequencies_at_gamma_cm-1": [31, 38, 38, 42, 45, 47, 49, 50, 58, 60, 69, 72, 73, 74, 78, 78, 83, 86, 87, 93, 94, 96, 98, 103, 105, 106, 116, 120, 124, 139, 144, 153, 154, 162, 163, 175, 176, 235, 237, 249, 253, 275, 279, 304, 306, 307, 309, 364, 379, 492, 492, 510, 519, 563, 566, 603, 620], "highest_longitudinal_frequency_at_gamma_cm-1": 624, "frequencies_at_zone_boundary_cm-1": {"q = (0, 0, 1/2)": [21, 21, 23, 23, 35, 35, 44, 44, 51, 51, 55, 55, 60, 60, 72, 72, 79, 79, 82, 82, 84, 84, 89, 89, 100, 100, 102, 102, 110, 110, 132, 132, 143, 143, 154, 154, 162, 162, 176, 176, 236, 236, 251, 251, 276, 276, 305, 305, 314, 314, 380, 380, 492, 492, 518, 518, 565, 565, 622, 622], "q = (0, 1/2, 0)": [34, 34, 40, 40, 45, 45, 50, 50, 53, 53, 59, 59, 62, 62, 71, 71, 74, 74, 82, 82, 88, 88, 94, 94, 96, 96, 106, 106, 112, 112, 120, 120, 134, 134, 152, 152, 171, 171, 193, 193, 231, 231, 256, 256, 276, 276, 295, 295, 307, 307, 376, 376, 492, 492, 542, 542, 582, 582, 605, 605], "q = (1/2, 0, 0)": [34, 34, 40, 40, 44, 44, 50, 50, 55, 55, 63, 63, 73, 73, 76, 76, 77, 77, 82, 82, 84, 84, 88, 88, 92, 92, 105, 105, 114, 114, 129, 129, 138, 138, 141, 141, 183, 183, 184, 184, 242, 242, 245, 245, 311, 311, 316, 316, 331, 331, 340, 340, 511, 511, 529, 529, 591, 591, 599, 599], "q = (1/2, 0, 1/2)": [34, 34, 44, 44, 45, 45, 55, 55, 57, 57, 62, 62, 68, 68, 74, 74, 77, 77, 82, 82, 83, 83, 86, 86, 93, 93, 103, 103, 117, 117, 128, 128, 139, 139, 141, 141, 183, 183, 185, 185, 243, 243, 244, 244, 309, 309, 317, 317, 335, 335, 338, 338, 512, 512, 526, 526, 590, 590, 600, 600], "q = (1/2, 1/2, 0)": [38, 38, 42, 42, 51, 51, 52, 52, 63, 63, 65, 65, 72, 72, 72, 72, 78, 78, 80, 80, 87, 87, 91, 91, 100, 100, 103, 103, 118, 118, 120, 120, 139, 139, 141, 141, 171, 171, 171, 171, 266, 266, 266, 266, 295, 295, 297, 297, 337, 337, 339, 339, 516, 516, 519, 519, 595, 595, 595, 595], "q = (0, 1/2, 1/2)": [39, 39, 39, 39, 46, 46, 48, 48, 52, 52, 55, 55, 65, 65, 68, 68, 81, 81, 84, 84, 85, 85, 92, 92, 96, 96, 103, 103, 114, 114, 120, 120, 136, 136, 152, 152, 171, 171, 193, 193, 231, 231, 256, 256, 276, 276, 294, 294, 307, 307, 375, 375, 492, 492, 543, 543, 577, 577, 606, 606], "q = (1/2, 1/2, 1/2)": [44, 44, 44, 44, 50, 50, 50, 50, 65, 65, 65, 65, 70, 70, 70, 70, 78, 78, 78, 78, 86, 86, 86, 86, 103, 103, 103, 103, 119, 119, 119, 119, 141, 141, 141, 141, 171, 171, 171, 171, 266, 266, 266, 266, 296, 296, 296, 296, 338, 338, 338, 338, 518, 518, 518, 518, 595, 595, 595, 595]}, "dispersion_cm-1": {"(ζ, 0, 0)": {"ζ = 0": [0, 0, 0, 31, 38, 38, 42, 45, 47, 49, 50, 58, 65, 72, 73, 73, 74, 78, 78, 83, 86, 87, 93, 94, 96, 99, 105, 105, 106, 116, 120, 123, 139, 144, 153, 154, 162, 175, 175, 176, 235, 237, 249, 255, 275, 300, 304, 306, 307, 309, 364, 379, 492, 510, 519, 563, 566, 569, 603, 620], "ζ = 1/4*": [21, 29, 36, 37, 42, 44, 46, 47, 49, 50, 58, 59, 70, 71, 74, 76, 76, 78, 78, 80, 83, 85, 91, 94, 97, 98, 100, 107, 108, 118, 121, 128, 137, 140, 149, 150, 177, 177, 178, 181, 239, 243, 245, 246, 294, 308, 308, 311, 313, 318, 354, 366, 504, 510, 521, 545, 574, 585, 600, 612], "ζ = 1/2": [34, 34, 40, 40, 44, 44, 50, 50, 55, 55, 63, 63, 73, 73, 76, 76, 77, 77, 82, 82, 84, 84, 88, 88, 92, 92, 105, 105, 114, 114, 129, 129, 138, 138, 141, 141, 183, 183, 184, 184, 242, 242, 245, 245, 311, 311, 316, 316, 331, 331, 340, 340, 511, 511, 529, 529, 591, 591, 599, 599]}, "(0, ζ, 0)": {"ζ = 0": [0, 0, 0, 31, 38, 42, 43, 46, 47, 49, 50, 58, 60, 69, 72, 73, 74, 78, 78, 86, 86, 87, 93, 96, 96, 98, 103, 105, 106, 116, 123, 124, 139, 144, 153, 154, 162, 163, 176, 195, 235, 238, 249, 253, 275, 279, 304, 306, 307, 309, 364, 388, 492, 492, 510, 563, 566, 581, 603, 620], "ζ = 1/4*": [18, 22, 31, 39, 43, 44, 45, 47, 47, 53, 54, 59, 65, 65, 67, 72, 74, 78, 81, 82, 87, 88, 90, 97, 98, 100, 100, 108, 108, 115, 121, 123, 136, 138, 153, 153, 166, 167, 185, 194, 233, 234, 253, 254, 275, 277, 299, 302, 306, 309, 368, 384, 492, 492, 522, 557, 572, 583, 603, 614], "ζ = 1/2": [34, 34, 40, 40, 45, 45, 50, 50, 53, 53, 59, 59, 62, 62, 71, 71, 74, 74, 82, 82, 88, 88, 94, 94, 96, 96, 106, 106, 112, 112, 120, 120, 134, 134, 152, 152, 171, 171, 193, 193, 231, 231, 256, 256, 276, 276, 295, 295, 307, 307, 376, 376, 492, 492, 542, 542, 582, 582, 605, 605]}, "(0, 0, ζ)": {"ζ = 0": [0, 0, 0, 31, 38, 38, 42, 45, 47, 49, 50, 58, 60, 69, 72, 73, 74, 78, 78, 83, 86, 87, 94, 96, 98, 99, 103, 106, 106, 116, 120, 138, 139, 144, 153, 154, 162, 163, 175, 178, 235, 237, 249, 253, 275, 279, 306, 307, 309, 316, 379, 381, 492, 492, 517, 519, 563, 566, 620, 624], "ζ = 1/4*": [11, 12, 21, 29, 33, 38, 41, 45, 49, 52, 53, 58, 59, 66, 72, 73, 76, 78, 79, 83, 85, 86, 92, 93, 99, 100, 102, 103, 109, 113, 126, 136, 141, 144, 153, 154, 162, 163, 175, 177, 235, 237, 250, 252, 275, 278, 305, 308, 311, 316, 379, 381, 492, 492, 517, 519, 564, 566, 621, 624], "ζ = 1/2": [21, 21, 23, 23, 35, 35, 44, 44, 51, 51, 55, 55, 60, 60, 72, 72, 79, 79, 82, 82, 84, 84, 89, 89, 100, 100, 102, 102, 110, 110, 132, 132, 143, 143, 154, 154, 162, 162, 176, 176, 236, 236, 251, 251, 276, 276, 305, 305, 314, 314, 380, 380, 492, 492, 518, 518, 565, 565, 622, 622]}}, "density_of_states": {"bin_width_cm-1": 40, "percent_of_modes": [5, 26, 20, 10, 7, 1, 6, 8, 3, 2, 0, 0, 4, 3, 4, 3]}, "mean_frequency_cm-1": 194, "mean_frequency_by_element_cm-1": {"Rb": 79, "Sn": 144, "O": 334}, "debye_temperature_of_the_mean_frequency_K": 372, "widest_gap_cm-1": 104, "branch_groups": [{"branches": 36, "range_cm-1": [0, 154], "kinetic_energy_percent": {"Rb": 66, "Sn": 27}}, {"branches": 4, "range_cm-1": [162, 195], "kinetic_energy_percent": {"O": 89}}, {"branches": 4, "range_cm-1": [231, 266], "kinetic_energy_percent": {"O": 93}}, {"branches": 8, "range_cm-1": [275, 388], "kinetic_energy_percent": {"O": 85, "Sn": 14}}, {"branches": 8, "range_cm-1": [492, 624], "kinetic_energy_percent": {"O": 91}}], "zero_point_energy_meV_per_atom": 36.1, "vibrational_free_energy_meV_per_atom": {"50 K": 35, "100 K": 29, "200 K": 6, "298 K": -28, "600 K": -171, "1000 K": -420}, "vibrational_entropy_J_per_K_mol_atoms": {"50 K": 6.8, "100 K": 15.7, "200 K": 28.3, "298 K": 36.8, "600 K": 53.2, "1000 K": 65.7}, "isochoric_heat_capacity_J_per_K_mol_atoms": {"50 K": 10.0, "100 K": 15.6, "200 K": 20.4, "298 K": 22.4, "600 K": 24.2, "1000 K": 24.7}, "isochoric_specific_heat_at_298_K_J_per_g_K": 0.348, "mean_on_site_force_constant_N_per_m": {"Rb": 37, "Sn": 261, "O": 131}, "rms_displacement_along_one_axis_at_298_K_Å": {"Rb": 0.154, "Sn": 0.117, "O": 0.138}, "rms_displacement_along_one_axis_at_0_K_Å": {"Rb": 0.055, "Sn": 0.041, "O": 0.068}, "rms_displacement_by_axis_at_298_K_Å": {"Rb": {"a": 0.163, "b": 0.151, "c": 0.149}, "Sn": {"a": 0.115, "b": 0.119, "c": 0.118}, "O": {"a": 0.131, "b": 0.126, "c": 0.155}}}, "ground_state": {"method": "r²SCAN", "program": "dft", "energy_above_hull_meV_per_atom": 0, "magnetic_order": "none"}, "notes_on_the_results": {"notes": ["The zone's boundary is listed only where a wave doubles the cell. The softest mode there has 53% of its kinetic energy on Rb and 37% on Sn, and moves the atoms mostly along a."]}, "run_times": {"this_property": ["r²SCAN single point (20 atoms, 32 k-points): 42 s on 4 vCPUs (AMD EPYC).", "r²SCAN single point, 135 runs: from 8 s (20 atoms, 32 k-points) to 30 s (40 atoms, 16 k-points) on 16 vCPUs, summing to 42 min.", "r²SCAN DFPT permittivity and Born charges with their ground state (20 atoms, 36 k-points, further k-points of its own for the field's response): 25 s on 16 vCPUs (AMD EPYC).", "phonopy, phonon spectrum and thermal properties from given force constants (20 atoms): 3 s on 4 vCPUs (AMD EPYC).", "phonopy, phonon density of states from given force constants (20 atoms): 2 s on 4 vCPUs (AMD EPYC).", "phonopy, phonon dispersion from given force constants (20 atoms): 2 s on 4 vCPUs (AMD EPYC).", "Together these used 11 vCPU-hours."]}}